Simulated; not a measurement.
{"material": "amorphous SiO₂/largely crystalline HfO₂ with an oxide layer of 50% Gd and 50% Ho", "family": "dipole layers between amorphous silica and largely crystalline hafnia", "design": {"dopant": "Ho", "codopant": "Gd", "share": 50}, "added_cations_1e14_per_cm2": {"Gd": 3.63, "Ho": 3.63}, "method": "Learned potentials made this structure. NEP89 quenched the two films, and PET-MAD relaxed them, and then, with every mass set to 25 u, melted the middle of the stack at 5000 K, held it at 3200 K for 4.5 ps, cooled it to 1400 K in 9 ps and then to 100 K, and relaxed it. r²SCAN in VASP at 420 eV (PAW, Γ point, dipole correction) then relaxed it for up to 12 steps, towards 0.12 eV/Å. Atoms tagged 0 stayed where the potentials put them, and those tagged 2 moved as one body. A threshold shift is the vacuum step of a blank, which is the same stack with a layer of HfO₂, less this stack's. The learned potential is poor for open 4f shells, so it melted Y in place of Gd, and only the DFT relaxation tells the two apart. There Gd is trivalent, with its 4f electrons held in the core, so their levels are left out of the gap. The learned potential is poor for open 4f shells, so it melted Y in place of Ho, and only the DFT relaxation tells the two apart. There Ho is trivalent, with its 4f electrons held in the core, so their levels are left out of the gap. Our DFT code has no PAW file of Eu, Gd or Yb with 4f in the core, so VASP calculated these cells. The undoped ones are our DFT code's.", "check_against_measurements": "This method missed its check: for six elements, differences between mean shifts were 0.32 V off, where 0.25 was allowed and predicting no change gives 0.44. That supports a large change's direction, and not its size. The other quantities are unchecked. Measured with Gd alone, in other stacks: about −0.35 V from a cap of unknown dose, though +0.11 V without the gate's silicon overlayer (Caraveo-Frescas et al., Applied Physics Letters, 2012). No measured shift was compared for Ho.", "limits": "There is no silicon channel, gate metal or fixed charge, and the layer was put at the interface by hand. The potentials have no explicit long-range electrostatics. PET-MAD's energies favour large dipoles more than r²SCAN's do, so it probably exaggerates differences between layers. The slab's free faces can set its gap. The melt's height is fixed by an assumed volume for each oxide, which the added thickness mostly repeats.", "note": "This is one small glass. Its step scatters from glass to glass by 0.6 to 1.2 V, depending on the layer, so only the mean of many is a prediction. A state's shares are of its weight inside VASP's PAW spheres, and another division would give other shares.", "caution": "Some of these results are doubtful; see the notes after them.", "zero_of_the_shifts": "The blank only adds HfO₂ to HfO₂, which should shift nothing, yet its vacuum step lies 0.26 ± 0.05 V from that of the stack with no layer, for an unknown cause. So the zero of these shifts is unsure by about that much, and those from the blank were mostly more negative than the measured ones.", "threshold_shift_of_all_cells_V": {"mean": -0.358, "standard_error": 0.07, "cells": 127, "mean_from_the_stack_with_no_layer": -0.099}, "r2SCAN": {"vacuum_step_hafnia_less_silica_eV": -0.577, "slab_gap_eV": 3.964, "highest_filled_state_shares": {"O": 0.94, "Si": 0.0, "Hf": 0.06, "Ho": 0.0, "Gd": 0.0}, "lowest_empty_state_shares": {"O": 0.21, "Si": 0.04, "Hf": 0.17, "Ho": 0.38, "Gd": 0.19}, "threshold_shift_V": -0.652, "largest_force_left_eV_per_angstrom": 0.715, "dopants": {"Gd": {"effective_coordination_number": 5.33, "oxygen_bond_angstrom": 2.295, "share_of_its_oxygens_on_Si": 0.84, "share_of_its_oxygens_on_Hf": 0.16}, "Ho": {"effective_coordination_number": 5.06, "oxygen_bond_angstrom": 2.207, "share_of_its_oxygens_on_Si": 0.47, "share_of_its_oxygens_on_Hf": 0.53}}, "Si_O_Si_bridges": 40, "oxygens_on_one_Si": 17, "O_O_bonds": 0}, "structure_from_the_learned_potentials": {"cell_angstrom": [10.5, 10.5, 29.0], "elements": "O Si O O Si Si O O O O O Si O Si O Si O O Si O O O O Si Si O Si O Si O Si O O O Si Si O O Si O O O Si O Si O Si Si Si O O O Si Si O O O Si O O O O O O O Si O O O O O O O O O Hf Hf O O O O O O O O Hf O O O O O O O Hf O O O O O O Hf Hf O O O O Hf O Hf Hf O O O Hf Hf O O O O Hf O O O Hf O Hf O O O Hf Hf Hf O Hf O Hf O Hf Hf Hf Hf O O Hf O Ho O O O Gd O Ho Gd O O O O O Ho Gd Ho O Gd O", "tags": "10000011001001100010110110111100101010111001000100110000111000100000101021221112222212211222121221111221111112211112122111212222222222111122111111111111111111111111", "positions_angstrom": [[8.581, 9.454, 9.481], [5.124, 1.172, 6.083], [5.323, 3.706, 8.421], [8.865, 1.651, 5.786], [7.66, 2.62, 6.304], [10.136, 1.412, 6.756], [2.801, 0.067, 12.921], [3.57, 0.259, 10.457], [8.237, 4.099, 6.052], [4.528, 6.225, 8.427], [9.543, 4.124, 9.959], [8.641, 9.618, 7.912], [7.549, 8.554, 5.061], [3.301, 8.329, 16.762], [0.96, 5.18, 11.05], [0.167, 6.698, 8.447], [8.772, 8.165, 7.21], [3.753, 8.69, 8.888], [2.746, 9.899, 9.27], [9.89, 0.076, 7.634], [6.158, 0.252, 17.814], [4.287, 6.322, 14.44], [0.75, 8.021, 7.65], [9.754, 5.558, 10.776], [0.186, 6.66, 13.565], [2.434, 0.303, 7.946], [7.043, 7.11, 10.792], [7.874, 8.147, 11.775], [2.065, 4.082, 10.763], [3.363, 4.49, 9.898], [5.025, 7.752, 8.471], [9.002, 6.321, 5.242], [5.485, 0.27, 12.203], [10.246, 2.674, 7.784], [9.367, 1.616, 12.051], [6.013, 2.256, 8.618], [7.191, 7.69, 15.334], [3.163, 4.462, 7.023], [10.272, 2.818, 9.414], [7.801, 1.465, 12.224], [4.058, 8.49, 12.064], [3.552, 1.296, 5.702], [1.809, 5.321, 6.721], [8.145, 5.969, 10.423], [9.44, 5.14, 6.27], [1.423, 5.681, 8.274], [2.34, 0.419, 6.337], [6.238, 1.64, 11.748], [8.935, 7.883, 5.602], [7.305, 10.165, 7.188], [1.359, 9.735, 10.126], [7.504, 5.716, 16.941], [4.047, 4.688, 8.415], [1.264, 8.144, 6.101], [5.156, 1.198, 7.72], [0.493, 4.634, 6.001], [6.209, 7.795, 9.584], [4.054, 10.075, 11.954], [6.208, 1.769, 10.122], [9.471, 5.82, 7.748], [0.996, 1.225, 5.931], [10.416, 8.448, 5.198], [5.593, 2.9, 12.431], [2.024, 6.709, 5.855], [6.22, 2.295, 5.592], [6.49, 9.203, 6.14], [7.465, 2.416, 7.909], [5.609, 8.139, 6.995], [10.319, 7.004, 9.979], [2.268, 9.375, 5.814], [1.378, 2.843, 9.868], [5.518, 10.246, 5.405], [4.385, 5.075, 23.889], [5.714, 3.368, 18.199], [6.87, 10.323, 22.122], [8.345, 3.324, 23.508], [6.855, 5.209, 18.829], [5.531, 8.491, 20.109], [2.785, 6.798, 16.712], [1.62, 3.32, 22.123], [4.388, 8.572, 23.886], [6.867, 3.325, 22.126], [9.592, 3.332, 21.921], [4.388, 1.574, 23.886], [2.986, 4.006, 18.549], [5.755, 5.075, 22.416], [4.345, 10.326, 21.929], [9.658, 6.019, 12.417], [3.508, 8.915, 18.279], [1.62, 6.82, 22.125], [1.945, 1.568, 23.936], [9.64, 1.576, 23.875], [3.284, 1.451, 19.228], [0.506, 5.071, 22.408], [9.783, 1.583, 10.406], [7.199, 8.575, 23.937], [1.944, 5.068, 23.938], [1.121, 0.12, 18.055], [10.493, 8.754, 19.83], [0.68, 1.489, 20.309], [10.156, 6.715, 19.743], [0.509, 8.57, 22.405], [4.341, 6.826, 21.93], [5.375, 5.026, 20.27], [5.796, 1.757, 20.299], [10.221, 2.775, 12.74], [4.338, 3.224, 19.753], [2.122, 4.072, 16.03], [5.93, 8.851, 18.207], [0.51, 1.57, 22.405], [7.2, 1.573, 23.936], [2.64, 8.712, 20.658], [4.881, 8.394, 16.275], [6.913, 1.816, 18.732], [2.129, 10.474, 19.832], [1.945, 8.572, 23.936], [8.085, 3.555, 19.201], [6.869, 6.823, 22.126], [1.622, 10.321, 22.12], [9.734, 9.89, 18.323], [2.537, 3.344, 12.157], [9.645, 6.651, 14.811], [9.638, 5.076, 23.882], [9.968, 3.049, 19.687], [9.64, 8.572, 23.877], [8.346, 6.822, 23.509], [4.34, 3.329, 21.931], [9.593, 6.825, 21.92], [7.198, 5.073, 23.939], [3.09, 3.32, 23.515], [8.346, 10.322, 23.506], [5.757, 1.573, 22.414], [9.596, 10.324, 21.92], [3.092, 10.32, 23.512], [9.864, 9.206, 16.376], [8.802, 7.279, 16.626], [2.054, 6.446, 19.301], [5.712, 6.449, 15.928], [3.092, 6.82, 23.515], [5.758, 8.574, 22.414], [3.724, 7.333, 19.933], [7.991, 8.599, 18.039], [0.207, 4.877, 20.302], [1.73, 5.32, 17.622], [2.445, 9.079, 15.58], [1.319, 3.536, 14.133], [6.092, 6.308, 11.86], [1.209, 1.597, 15.246], [10.368, 6.438, 17.69], [0.655, 10.105, 14.818], [0.413, 3.466, 18.013], [7.701, 6.683, 13.495], [9.835, 9.002, 11.045], [10.186, 0.241, 12.52], [1.529, 5.84, 13.783], [8.877, 1.12, 18.77], [5.43, 6.661, 18.067], [0.611, 8.198, 13.203], [5.013, 4.829, 12.949], [1.63, 1.137, 11.478], [2.008, 2.198, 17.32], [8.269, 6.342, 19.554], [2.94, 7.771, 13.747], [6.516, 5.176, 14.44]]}, "structure_after_r2SCAN": {"cell_angstrom": [10.5, 10.5, 29.0], "elements": "O Si O O Si Si O O O O O Si O Si O Si O O Si O O O O Si Si O Si O Si O Si O O O Si Si O O Si O O O Si O Si O Si Si Si O O O Si Si O O O Si O O O O O O O Si O O O O O O O O O Hf Hf O O O O O O O O Hf O O O O O O O Hf O O O O O O Hf Hf O O O O Hf O Hf Hf O O O Hf Hf O O O O Hf O O O Hf O Hf O O O Hf Hf Hf O Hf O Hf O Hf Hf Hf Hf O O Hf O Ho O O O Gd O Ho Gd O O O O O Ho Gd Ho O Gd O", "tags": "10000011001001100010110110111100101010111001000100110000111000100000101021221112222212211222121221111221111112211112122111212222222222111122111111111111111111111111", "positions_angstrom": [[8.548, 9.456, 9.472], [5.124, 1.172, 6.083], [5.323, 3.706, 8.421], [8.865, 1.651, 5.786], [7.66, 2.62, 6.304], [10.136, 1.412, 6.756], [2.973, 0.116, 12.932], [3.606, 0.251, 10.455], [8.237, 4.099, 6.052], [4.528, 6.225, 8.427], [9.509, 4.103, 9.94], [8.641, 9.618, 7.912], [7.549, 8.554, 5.061], [2.633, 8.201, 16.5], [0.905, 5.206, 11.033], [0.167, 6.698, 8.447], [8.772, 8.165, 7.21], [3.753, 8.69, 8.888], [2.754, 9.909, 9.284], [9.89, 0.076, 7.634], [5.44, 0.173, 17.673], [3.784, 5.916, 14.127], [0.75, 8.021, 7.65], [9.685, 5.55, 10.731], [-0.14, 6.711, 13.532], [2.434, 0.303, 7.946], [7.014, 7.075, 10.678], [7.782, 8.074, 11.736], [2.009, 4.104, 10.755], [3.343, 4.489, 9.901], [5.025, 7.752, 8.471], [9.002, 6.321, 5.242], [5.627, 0.099, 12.103], [10.246, 2.674, 7.784], [9.332, 1.657, 11.971], [6.013, 2.256, 8.618], [6.617, 7.653, 15.058], [3.163, 4.462, 7.023], [10.249, 2.799, 9.411], [7.772, 1.586, 12.23], [3.998, 8.425, 12.023], [3.552, 1.296, 5.702], [1.809, 5.321, 6.721], [8.115, 5.978, 10.236], [9.44, 5.14, 6.27], [1.423, 5.681, 8.274], [2.34, 0.419, 6.337], [6.21, 1.581, 11.739], [8.935, 7.883, 5.602], [7.305, 10.165, 7.188], [1.373, 9.76, 10.159], [6.923, 5.733, 16.749], [4.047, 4.688, 8.415], [1.264, 8.144, 6.101], [5.156, 1.198, 7.72], [0.493, 4.634, 6.001], [6.225, 7.863, 9.524], [4.128, 10.013, 11.924], [6.209, 1.797, 10.122], [9.471, 5.82, 7.748], [0.996, 1.225, 5.931], [10.416, 8.448, 5.198], [5.391, 2.722, 12.452], [2.024, 6.709, 5.855], [6.22, 2.295, 5.592], [6.49, 9.203, 6.14], [7.465, 2.416, 7.909], [5.609, 8.139, 6.995], [10.3, 7.009, 9.968], [2.268, 9.375, 5.814], [1.344, 2.84, 9.896], [5.518, 10.246, 5.405], [3.534, 5.235, 23.692], [4.872, 3.404, 17.966], [6.019, 10.484, 21.924], [7.494, 3.484, 23.311], [6.026, 5.209, 18.552], [4.83, 8.547, 19.942], [1.884, 6.782, 16.525], [0.769, 3.481, 21.925], [3.536, 8.733, 23.688], [6.016, 3.485, 21.928], [8.741, 3.493, 21.724], [3.537, 1.734, 23.689], [2.096, 4.034, 18.513], [4.904, 5.235, 22.218], [3.494, 10.486, 21.731], [9.448, 5.95, 12.356], [3.071, 8.739, 17.961], [0.769, 6.981, 21.927], [1.094, 1.729, 23.739], [8.789, 1.736, 23.677], [2.52, 1.537, 19.067], [-0.345, 5.232, 22.21], [9.697, 1.556, 10.333], [6.348, 8.736, 23.74], [1.093, 5.229, 23.74], [0.335, 0.194, 17.97], [9.62, 8.83, 19.746], [-0.167, 1.683, 20.135], [9.083, 6.845, 19.619], [-0.342, 8.73, 22.208], [3.49, 6.986, 21.733], [4.561, 5.145, 20.028], [5.012, 1.869, 20.107], [10.224, 2.827, 12.582], [3.553, 3.342, 19.579], [1.43, 4.132, 16.046], [5.271, 8.773, 18.081], [-0.341, 1.73, 22.207], [6.349, 1.733, 23.738], [1.829, 8.907, 20.308], [4.062, 8.103, 15.649], [6.081, 1.838, 18.509], [1.286, 10.71, 19.76], [1.094, 8.732, 23.739], [7.234, 3.582, 18.97], [6.018, 6.984, 21.929], [0.771, 10.482, 21.922], [8.938, 9.978, 18.23], [2.519, 3.446, 12.172], [9.234, 6.825, 14.708], [8.787, 5.237, 23.684], [9.1, 3.203, 19.504], [8.789, 8.733, 23.68], [7.495, 6.982, 23.312], [3.489, 3.49, 21.734], [8.742, 6.985, 21.723], [6.347, 5.234, 23.742], [2.239, 3.48, 23.318], [7.495, 10.483, 23.309], [4.906, 1.734, 22.217], [8.745, 10.485, 21.723], [2.241, 10.48, 23.315], [9.121, 9.307, 16.286], [8.169, 7.384, 16.434], [1.418, 6.473, 19.148], [5.224, 6.335, 15.585], [2.241, 6.98, 23.318], [4.907, 8.735, 22.217], [2.934, 7.472, 19.766], [7.344, 8.548, 17.935], [-0.659, 5.059, 20.082], [0.874, 5.365, 17.588], [1.804, 9.121, 15.448], [1.116, 3.67, 14.078], [5.997, 6.192, 11.618], [0.796, 1.663, 15.121], [9.553, 6.523, 17.632], [0.073, 10.168, 14.827], [-0.432, 3.544, 17.848], [7.412, 6.588, 13.353], [9.797, 9.007, 11.065], [10.104, 0.285, 12.501], [1.155, 5.866, 13.825], [8.051, 1.19, 18.61], [4.8, 6.685, 17.671], [0.331, 8.214, 13.102], [4.775, 4.709, 12.592], [1.67, 1.143, 11.607], [1.239, 2.29, 17.227], [7.256, 6.34, 19.522], [2.715, 7.785, 13.687], [6.163, 5.113, 14.189]]}, "notes_on_the_results": {"known_limit": "Where our DFT code holds a lanthanide's 4f shell in the core, it uses pslibrary's PAW files with an added f projector. That projector was set by agreement with VASP, so a repeat in VASP isn't wholly independent. "}, "run_times": ["melt and quench of 2 cells with the learned potential PET-MAD, 64 runs (164 atoms): 2,110 to 5,670 s each on 4 vCPUs (AMD EPYC, Intel Xeon).", "r²SCAN relaxation in VASP, 128 runs (164 atoms): 1,532 to 10,243 s each on 16 vCPUs (AMD EPYC, Intel Xeon).", "HSE06 single point in VASP, 4 runs (164 atoms): 1,679 to 2,540 s each on 16 vCPUs (AMD EPYC, Intel Xeon)."]}